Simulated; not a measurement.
{"formula": "PbLu2S4", "space_group": "Pnma", "property": "electric field gradients and quadrupole couplings", "method": {"name": "r²SCAN", "program": "dft", "known_error": "In our tests on 74 crystals, 83 quadrupole couplings of various elements lay typically 10% from the measured ones, and within 25% four times in five, though small ones can be far off."}, "notes": ["The gradients are for atoms at rest. Vzz is the tensor's principal value of largest size. A coupling is the size of eQVzz/h, for the isotope's tabulated quadrupole moment Q (Stone, IAEA, INDC(NDS)-0833, 2021). A site's number counts its element's sites in the structure's order.", "Spin–orbit coupling is left out, which can move the gradients at and beside Pb and Lu. In our tests it moved some heavy elements' by next to nothing, and Bi's in Bi₂Se₃ by over half.", "We haven't compared a gradient at Pb with measurement, so the known error doesn't cover it.", "The remaining notes are on the crystal's structure and ground state.", "The gap in r²SCAN is typically 20 to 30% too narrow, by our tests.", "With spin–orbit coupling a gap in r²SCAN is usually too narrow, so it needn't be nearer the real one than the gap without."], "caution": "Some of these results are doubtful; see the notes after them.", "structure": {"cell": {"a": 12.059, "b": 3.889, "c": 14.047}, "sites": [["Pb", "4c", 0.2525, 0.25, 0.1675], ["Lu", "4c", 0.0605, 0.25, 0.3858], ["Lu", "4c", 0.0859, 0.25, 0.9044], ["S", "4c", 0.0883, 0.25, 0.5732], ["S", "4c", 0.2973, 0.25, 0.8353], ["S", "4c", 0.3766, 0.25, 0.5323], ["S", "4c", 0.461, 0.25, 0.2827]], "relaxed_in": "r²SCAN", "starting_structure": "a calculated one from the Materials Project"}, "values": {"sites": {"Pb": {"Vzz_1e21_V_per_m2": -6.0, "asymmetry": 0.54}, "Lu1": {"Vzz_1e21_V_per_m2": -4.25, "asymmetry": 0.89, "isotope": "175Lu", "quadrupole_coupling_size_MHz": 359, "highest_NQR_line_MHz": 70.4}, "Lu2": {"Vzz_1e21_V_per_m2": 3.71, "asymmetry": 0.28, "isotope": "175Lu", "quadrupole_coupling_size_MHz": 313, "highest_NQR_line_MHz": 66.5}, "S1": {"Vzz_1e21_V_per_m2": -3.48, "asymmetry": 0.05, "Vzz_axis": "at 36° to its shortest bond (to Lu)", "isotope": "33S", "quadrupole_coupling_size_MHz": 5.84, "highest_NQR_line_MHz": 2.92}, "S2": {"Vzz_1e21_V_per_m2": -2.45, "asymmetry": 0.79, "Vzz_axis": "towards a neighbouring Lu", "isotope": "33S", "quadrupole_coupling_size_MHz": 4.1, "highest_NQR_line_MHz": 2.25}, "S3": {"Vzz_1e21_V_per_m2": -2.3, "asymmetry": 0.52, "Vzz_axis": "at 13° to its shortest bond (to Lu)", "isotope": "33S", "quadrupole_coupling_size_MHz": 3.85, "highest_NQR_line_MHz": 2.01}, "S4": {"Vzz_1e21_V_per_m2": 3.45, "asymmetry": 0.75, "Vzz_axis": "at 83° to its shortest bond (to Lu)", "isotope": "33S", "quadrupole_coupling_size_MHz": 5.79, "highest_NQR_line_MHz": 3.16}}}, "ground_state": {"method": "r²SCAN", "program": "dft", "energy_above_hull_meV_per_atom": 0, "magnetic_order": "none"}, "notes_on_the_results": {"notes": ["By Löwdin's projections, S1's p orbital along the axis of Vzz holds 1.64 electrons, and the two across it 1.56 each on average; S2's p orbital along the axis of Vzz holds 1.64 electrons, and the two across it 1.58 each on average; S4's p orbital along the axis of Vzz holds 1.55 electrons, and the two across it 1.62 each on average. These counts move charge from anions to cations, so they compare only between sites with like neighbours, and to about 0.03 electron. In our tests an imbalance of under 0.2 electron followed the gradient poorly.", "Where the asymmetry is near 1, Vzz's sign and axis say little.", "The remaining notes are on the crystal's structure and ground state.", "The ground state's band edges weren't searched for again with spin–orbit coupling, so its gap with that may be too wide."]}, "run_times": {"this_property": ["r²SCAN single point with electric field gradients (28 atoms, 56 k-points): 18 s on 16 vCPUs (AMD EPYC).", "r²SCAN single point (28 atoms, 56 k-points): 32 s on 16 vCPUs (AMD EPYC).", "Together these used 13 vCPU-minutes."]}}